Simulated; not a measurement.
{"formula": "WFeRuIr", "space_group": "Pmmm", "property": "plasma frequency and Fermi velocity", "method": {"name": "r²SCAN", "program": "The DFT code and BoltzTraP2 26.3.1", "known_error": "In our tests on 28 metals, its plasma frequencies missed the measured ones by 13% in the median and were mostly too high, most of all in the magnets Fe and FeSn, at 1.7 and 2.6 times the measured."}, "notes": ["BoltzTraP2 interpolated the bands from 2025 irreducible k-points. The sums over the Fermi surface are at 300 K, without spin–orbit coupling. The plasma frequency is Drude's, unscreened. All electrons are taken to have one mean free path λ, which isn't calculated. Correlations that make electrons heavier are left out.", "These are the figures of the magnetic order that is given, and can change much with that order.", "The remaining notes are on the crystal's structure and ground state.", "r²SCAN puts the magnetic metals Cr, Fe and Co too low in energy beside many of their compounds, so one that has been made can seem unstable, most of all where that element is among its competing phases.", "r²SCAN can give a metal moments that are too large, or that the real one lacks, and can choose the wrong order."], "caution": "The crystal's structure or ground state is in some doubt; see the notes after the results.", "values": {"plasma_frequency_eV": 4.08, "rms_fermi_velocity_1e5_m_per_s": 3.81, "resistivity_times_mean_free_path_1e-16_ohm_m2": 12.6, "lowest_plasma_frequency_eV": 3.64, "highest_plasma_frequency_eV": 4.34, "resistivity_times_mean_free_path_along_best_axis_1e-16_ohm_m2": 10.9, "resistivity_times_mean_free_path_along_worst_axis_1e-16_ohm_m2": 15.7}, "structure": {"cell": {"a": 3.647, "b": 3.848, "c": 3.943}, "sites": [["W", "1a", 0, 0, 0], ["Fe", "1g", 0, 0.5, 0.5], ["Ru", "1f", 0.5, 0.5, 0], ["Ir", "1d", 0.5, 0, 0.5]], "relaxed_in": "r²SCAN", "starting_structure": "a calculated one from the Alexandria database"}, "ground_state": {"method": "r²SCAN", "program": "dft", "energy_above_hull_meV_per_atom": 142, "magnetic_order": "antiferromagnetic"}, "notes_on_the_results": {"notes": ["The plasma frequency is 4.34 eV along c, 4.22 along a and 3.64 along b, with a root mean square of 4.08. On their own k-mesh, these sums have 0.61 states per eV and atom at the Fermi level.", "The resistivity times λ is 10.9 × 10⁻¹⁶ Ω m² along a, 12.1 along c and 15.7 along b, with a harmonic mean of 12.6.", "The remaining notes are on the crystal's structure and ground state.", "Against the structure on which the magnetic orders were first compared, the lowest one's relaxation strains the crystal by up to 1.7%."]}, "run_times": {"this_property": ["r²SCAN single point with band energies, 11 runs (8 atoms, 1,872 k-points, spin-polarised): from 22 s (bands at 506 k-points) to 56 s (bands at 320 k-points) on 16 vCPUs, summing to 7.5 min.", "BoltzTraP2, band interpolation and Boltzmann transport, 4 runs (8 atoms, 18 bands): from 6 s (124 irreducible k-points) to 31 s (2,025 irreducible k-points) on 4 vCPUs (AMD EPYC), summing to 53 s.", "Together these used 2.1 vCPU-hours."]}}